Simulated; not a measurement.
{"formula": "Li2MnIrO6", "space_group": "C2", "property": "band gap", "method": {"name": "HSE06, without phonons or spin–orbit coupling", "program": "dft", "known_error": "In our tests on 44 magnetic insulators of 3d metals, HSE06 missed the measured gap, mostly an edge of absorption, by 0.7 eV on average, and was usually too wide."}, "notes": ["Whether the gap is direct is judged in the zone of the magnetic cell, which is twice as large as the crystal's primitive cell and folds its bands.", "Spin–orbit coupling, which is left out, may change this gap.", "An atomic sphere holds only a third to three quarters of a 4d or 5d ion's spin.", "The remaining notes are on the crystal's structure and ground state.", "The magnetic orders were compared without spin–orbit coupling, which is strong on Ir, and can change which is lowest.", "r²SCAN+U can choose the wrong magnetic order, or give one to a crystal that really has none."], "caution": "Some of these results are doubtful; see the notes after them.", "structure": {"cell": {"a": 4.91, "b": 8.896, "c": 4.927, "beta": 105.62}, "sites": [["Li", "2a", 0, 0, 0], ["Li", "2a", 0, 0.2981, 0], ["Mn", "2b", 0, 0.8169, 0.5], ["Ir", "2b", 0, 0.4917, 0.5], ["O", "4c", 0.2036, 0.6551, 0.7198], ["O", "4c", 0.2413, 0.9593, 0.7288], ["O", "4c", 0.2514, 0.8449, 0.2726]], "relaxed_in": "r²SCAN+U (U = 1.7 eV on Mn)", "starting_structure": "a calculated one from the Open Quantum Materials Database"}, "values": {"band_gap_eV": 1.84, "gap_type": "indirect", "least_direct_gap_eV": 2.0, "band_gap_with_spin_orbit_eV": null, "sizes_of_the_largest_moments_within_atomic_spheres_μB": {"Mn": 2.64, "Ir": 1.17, "O": 0.26}}, "ground_state": {"method": "r²SCAN+U", "program": "dft", "energy_above_hull_meV_per_atom": 75, "band_gap_eV": 0.66, "band_gap_with_spin_orbit_eV": 0.56, "magnetic_order": "antiferromagnetic"}, "notes_on_the_results": {"notes": ["HSE06 can hold up moments and open a false gap in a compound of a 4d or 5d metal that is really a metal, as many ruthenates and molybdates are.", "HSE06 with spin–orbit coupling isn't set up here for magnets. The change that the coupling makes in r²SCAN+U would leave a gap of 1.74 eV, but what it does to this partly filled shell there needn't hold in HSE06."]}, "run_times": {"this_property": ["HSE06 single point with band energies (20 atoms, 45 k-points, bands at 6 k-points, spin-polarised): 3.6 min on 16 vCPUs (Intel Xeon)."]}}